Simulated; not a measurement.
{"formula": "PtPb3Bi", "space_group": "P4_2/mnm", "property": "surface energy and work function", "of": {"face": "(1 1 0)", "termination": "Bi, with 4 Pb at 0.65 Å beneath it as cut"}, "method": {"name": "r²SCAN+rVV10 on a slab", "program": "dft", "known_error": "In our r²SCAN tests, work functions were 0.2 eV too low on average and up to 0.7 (37 faces of 16 crystals), and five elements' mean surface energies within 21% of measurement; compounds' are untested."}, "notes": ["The surface stress is rough: in our test on one face of a metal, it went from 0.8 to 1.9 N/m with the mesh and the thickness.", "The slab is bare and stoichiometric. A learned potential (PET-OMat) chose its cut and starting positions, from which r²SCAN+rVV10 relaxed it. A reconstruction may have been missed, and no other thickness was tried.", "The values leave out spin–orbit coupling."], "values": {"surface_energy_J_per_m2": 0.44, "work_function_eV": 3.92, "tensile_surface_stress_averaged_over_directions_N_per_m": 0.8, "outer_atoms_move_out_from_slab_middle_A": {"Bi": -0.06}}, "structure": {"cell": {"a": 11.44, "c": 4.132}, "sites": [["Pt", "4f", 0.0867, 0.0867, 0], ["Pb", "4f", 0.3971, 0.3971, 0], ["Pb", "8i", 0.0034, 0.3302, 0], ["Bi", "4g", 0.2949, 0.7051, 0]], "relaxed_in": "r²SCAN+rVV10", "starting_structure": "a calculated one from the Materials Project", "slab": {"atoms": 40, "thickness_A": 16.2, "surface_cell": {"a": 4.13, "b": 16.18, "gamma": 90.0}}}, "ground_state": {"method": "r²SCAN+rVV10", "program": "dft", "energy_above_hull_meV_per_atom": 4, "magnetic_order": "none"}, "notes_on_the_results": {"notes": ["The cut breaks 12.0 Pb–Pb (3.44 Å) and 6.0 Pb–Bi (3.44 Å) bonds per nm², besides 6.0 Pb–Bi (3.73 Å) contacts, for the two new faces together."]}, "run_times": {"this_property": ["The learned potential PET-OMat, first guess at the structure, which DFT may not use (20 atoms): 10 s on 4 vCPUs (Intel Xeon).", "The learned potential PET-OMat, screening and relaxations of candidate slabs, 3 runs (at most 112 atoms): from 41 s (1 face) to 4.1 min (10 faces) on 16 vCPUs, summing to 6.7 min.", "r²SCAN+rVV10 relaxation in a fixed cell, 6 runs (cell with vacuum): from 40 s (20 atoms, 36 k-points, 5 steps) to 5.0 min (60 atoms, 18 k-points, 6 steps) on 16 vCPUs, summing to 17 min.", "r²SCAN+rVV10 single point, 9 runs: from 30 s (20 atoms, 70 k-points, cell with vacuum) to 5.3 min (60 atoms, 42 k-points, cell with vacuum) on 16 vCPUs, summing to 17 min.", "Together these used 11 vCPU-hours.", "These runs were for 6 cuts of its faces together."]}}